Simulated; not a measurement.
{"formula": "NiPd4Al", "space_group": "Cmmm", "property": "orbital make-up of the electronic states", "method": {"name": "r²SCAN, with Löwdin's projections of the states", "program": "our DFT code", "known_error": "In our tests on 61 crystals, our DFT code and VASP agreed within 0.05 eV on a centre and 1 point on a share nine times in ten, but another choice of orbitals often changes a share by 10 to 60% of itself, and typically moves a centre by 0.1 eV, or by 0.3 for an early metal's d and 0.7 for a metal's p."}, "notes": ["Our DFT code projects the states on free atoms' orbitals, made orthogonal by Löwdin's method, and our own script averages over energy, so counts and shares are approximate.", "A shell's centre is the mean energy of the middle 80% of its filled states, over all its element's atoms, and its marks are the means around their 10% and 90% points. Its count includes its share of the bonds, so a formally empty shell has one too.", "Energies are from the Fermi level, and states are counted down to −12 eV, or −17 for Al 3p. A shell may have gaps between its marks, so its centre is a mean and needn't be a level. Weight in a distant band can pull a mark far out, and the centre too.", "Densities of states are of both spins, and are converged to about 5%, except beside narrow peaks and in dips. Those at the Fermi level are averaged over about 0.1 eV, so beside a steep edge they take in its tail.", "The rest of the states lies in shells that aren't named, such as most elements' outer s, or in no orbital, as between the atoms. Most metals' empty p shells aren't projected on, so their neighbours' counts and shares take in part of that weight.", "The remaining notes are on the crystal's structure and ground state.", "r²SCAN can give a metal moments that are too large, or that the real one lacks, and can choose the wrong order."], "structure": {"cell": {"a": 3.989, "b": 10.472, "c": 3.994}, "sites": [["Ni", "2a", 0, 0, 0], ["Pd", "4i", 0, 0.3456, 0], ["Pd", "4j", 0, 0.1541, 0.5], ["Al", "2c", 0.5, 0, 0.5]], "relaxed_in": "r²SCAN", "starting_structure": "a calculated one from the Alexandria database"}, "values": {"filled_shells": {"Ni 3d": {"electrons_per_atom": 8.7, "centre_eV": -1.94, "lower_mark_eV": -4.1, "upper_mark_eV": -0.6}, "Pd 4d": {"electrons_per_atom": 9.4, "centre_eV": -3.03, "lower_mark_eV": -5.0, "upper_mark_eV": -1.1}, "Al 3p": {"electrons_per_atom": 2.1, "centre_eV": -4.22, "lower_mark_eV": -6.1, "upper_mark_eV": -1.2}}, "states_at_the_fermi_level_per_eV_per_atom": 0.51, "mean_states_per_eV_per_atom_in_ranges_from_the_fermi_level": {"−1.5 to 0 eV": 1.3, "−0.3 to 0 eV": 0.43, "0 to 0.3 eV": 0.68, "0 to 1.5 eV": 0.39}, "shares_at_the_fermi_level_percent": {"Ni 3d": 42, "Pd 4d": 41, "Al 3p": 4, "the rest": 13}, "states_at_the_fermi_level_per_eV_per_atom_of_its_element": {"Ni 3d": 1.3, "Pd 4d": 0.31, "Al 3p": 0.13}}, "ground_state": {"method": "r²SCAN", "program": "our DFT code", "energy_above_hull_meV_per_atom": 6, "magnetic_order": "antiferromagnetic"}, "notes_on_the_results": {"notes": ["Within 1.5 eV of the Fermi level the density of states, per eV and atom and averaged over about 0.1 eV, is highest (2.13) at the lower end of that range. Within 1.5 eV of the Fermi level it is lowest (0.26) at +1.05 eV."]}, "run_times": {"this_property": ["Our DFT code, r²SCAN single point with density of states (12 atoms, 324 k-points, 2,023-point k-mesh for the density of states, spin-polarised): 51 s on 16 vCPUs (AMD EPYC)."]}}